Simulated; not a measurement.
{"formula": "Mn3PS8", "space_group": "R-3m", "property": "electric field gradients and quadrupole couplings", "method": {"name": "r²SCAN+rVV10", "program": "dft", "known_error": "In our tests on 74 crystals, none a known magnet or with a U, 83 quadrupole couplings lay typically 10% from the measured ones, but small ones can be far off, and in four salts with nearly degenerate d orbitals Fe's Mössbauer splittings were mostly 1.6 to 3 times too large."}, "notes": ["The gradients are for atoms at rest. Vzz is the tensor's principal value of largest size. A coupling is the size of eQVzz/h, for the isotope's tabulated quadrupole moment Q (Stone, IAEA, INDC(NDS)-0833, 2021). A site's number counts its element's sites in the structure's order.", "The gradients are those of the magnetic state, whose order, uneven filling of the orbitals or slight distortion can give a site a gradient or an asymmetry that the structure's symmetry forbids. Where it makes a site's atoms differ, the largest is given. An NQR line leaves out the hyperfine field of that order, which would split it.", "The remaining notes are on the crystal's structure and ground state.", "Without a U, the gap in r²SCAN+rVV10 of a compound with moments on an open d shell can be several times too narrow.", "r²SCAN+rVV10 can choose the wrong magnetic order, or give one to a crystal that really has none."], "caution": "Some of these results are doubtful; see the notes after them.", "values": {"sites": {"Mn": {"Vzz_1e21_V_per_m2": -1.38, "asymmetry": 0.95, "Vzz_axis": "at right angles to c", "isotope": "55Mn", "quadrupole_coupling_size_MHz": 11.0, "highest_NQR_line_MHz": 2.95}, "P": {"Vzz_1e21_V_per_m2": 0.166, "asymmetry": 0.0}, "S1": {"Vzz_1e21_V_per_m2": -2.23, "asymmetry": 0.0, "isotope": "33S", "quadrupole_coupling_size_MHz": 3.75, "highest_NQR_line_MHz": 1.87}, "S2": {"Vzz_1e21_V_per_m2": 7.48, "asymmetry": 0.52, "isotope": "33S", "quadrupole_coupling_size_MHz": 12.5, "highest_NQR_line_MHz": 6.55}}}, "structure": {"cell": {"a": 6.658, "c": 17.195}, "sites": [["Mn", "9d", 0.5, 0, 0.5], ["P", "3b", 0, 0, 0.5], ["S", "6c", 0, 0, 0.2434], ["S", "18h", 0.1642, 0.8358, 0.5744]], "relaxed_in": "r²SCAN+rVV10", "starting_structure": "a calculated one from the Alexandria database"}, "ground_state": {"method": "r²SCAN+rVV10", "program": "dft", "energy_above_hull_meV_per_atom": 29, "magnetic_order": "antiferromagnetic"}, "notes_on_the_results": {"notes": ["By Löwdin's projections, Mn's d orbitals hold 5.47 electrons, and dxy + dx²−y² − (dxz + dyz)/2 − dz² is −0.07, with z along the axis of Vzz. These counts move charge from anions to cations, so they compare only between sites with like neighbours, and to about 0.03 electron. A positive imbalance makes Vzz more positive, but uneven p orbitals, which aren't counted, often outweigh it.", "Where the asymmetry is near 1, Vzz's sign and axis say little."]}, "run_times": {"this_property": ["r²SCAN+rVV10 single point with electric field gradients (24 atoms, 108 k-points, spin-polarised): 32 s on 16 vCPUs (AMD EPYC).", "r²SCAN+rVV10 single point (24 atoms, 108 k-points, spin-polarised): 52 s on 16 vCPUs (Intel Xeon).", "Together these used 22 vCPU-minutes."]}}